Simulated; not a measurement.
{"formula": "Rb2ReF6", "space_group": "P-3m1", "property": "orbital make-up of the electronic states", "method": {"name": "r²SCAN, with Löwdin's projections of the states", "program": "our DFT code", "known_error": "In our tests on 61 crystals, our DFT code and VASP agreed within 0.05 eV on a centre and 1 point on a share nine times in ten, but another choice of orbitals often changes a share by 10 to 60% of itself, and typically moves a centre by 0.1 eV, or by 0.3 for an early metal's d and 0.7 for a metal's p."}, "notes": ["Our DFT code projects the states on free atoms' orbitals, made orthogonal by Löwdin's method, and our own script averages over energy, so counts and shares are approximate.", "A shell's centre is the mean energy of the middle 80% of its filled states, over all its element's atoms, and its marks are the means around their 10% and 90% points. Its count includes its share of the bonds, so a formally empty shell has one too.", "What a shell has below the lowest energy that is counted, as in the 2s bands of N, O and F, is left out, so its count can be short.", "Energies are from the valence-band top, and states are counted down to −12 eV, or −17 for Rb 4p. A shell may have gaps between its marks, so its centre is a mean and needn't be a level. Weight in a distant band can pull a mark far out, and the centre too.", "The shares of the highest filled and the lowest empty state are means over any states that are degenerate with them. Those within 0.3 eV can differ, since a flatter band nearby can outweigh that state.", "The rest of the states lies in shells that aren't named, such as most elements' outer s, or in no orbital, as between the atoms. Most metals' empty p shells aren't projected on, so their neighbours' counts and shares take in part of that weight.", "These states are calculated without spin–orbit coupling, which would split Rb 4p and Re 5d.", "The remaining notes are on the crystal's structure and ground state.", "With spin–orbit coupling a gap in r²SCAN is usually too narrow, so it needn't be nearer the real one than the gap without.", "The magnetic orders were compared without spin–orbit coupling, which is strong on Re, and can change which is lowest.", "r²SCAN can choose the wrong magnetic order, or give one to a crystal that really has none."], "caution": "The crystal's structure or ground state is in some doubt; see the notes after the results.", "values": {"filled_shells": {"Rb 4p": {"electrons_per_atom": 6.0, "centre_eV": -9.99, "lower_mark_eV": -10.2, "upper_mark_eV": -9.6}, "Re 5d": {"electrons_per_atom": 4.4, "centre_eV": -3.44, "lower_mark_eV": -6.9, "upper_mark_eV": 0.0}, "F 2p": {"electrons_per_atom": 5.6, "centre_eV": -4.99, "lower_mark_eV": -6.8, "upper_mark_eV": -3.9}}, "shares_within_0.3_eV_of_the_valence_band_top_percent": {"Re 5d": 68, "F 2p": 30, "the rest": 2}, "shares_within_0.3_eV_of_the_conduction_band_bottom_percent": {"Re 5d": 81, "F 2p": 17, "the rest": 2}, "shares_of_the_highest_filled_state_percent": {"Re 5d": 68, "F 2p": 31, "the rest": 2}, "shares_of_the_lowest_empty_state_percent": {"Re 5d": 80, "F 2p": 17, "the rest": 3}}, "structure": {"cell": {"a": 6.024, "c": 4.723}, "sites": [["Rb", "2d", "1/3", "2/3", 0.2935], ["Re", "1a", 0, 0, 0], ["F", "6i", 0.1586, 0.8414, 0.7762]], "relaxed_in": "r²SCAN", "starting_structure": "a calculated one from the Materials Project"}, "ground_state": {"method": "r²SCAN", "program": "our DFT code", "energy_above_hull_meV_per_atom": 0, "magnetic_order": "antiferromagnetic"}, "notes_on_the_results": {"notes": ["The highest energy at which Rb 4p holds most of the states is −9.79 eV, and the next band begins 2.70 eV above that.", "The remaining notes are on the crystal's structure and ground state.", "Without a U, the gap in r²SCAN of a compound with moments on an open d shell can be several times too narrow."]}, "run_times": {"this_property": ["Our DFT code, r²SCAN single point with density of states (18 atoms, 5×5×5 k-mesh, 11×11×11 k-mesh for the density of states, spin-polarised): 2.8 min on 16 vCPUs (Intel Xeon)."]}}